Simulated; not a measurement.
{"formula": "C10H9BrO5", "space_group": "P-1", "property": "band gap", "method": {"name": "HSE06, without phonons or spin–orbit coupling, but for the values that name the coupling", "program": "dft", "known_error": ""}, "notes": ["HSE06's band edges were sought on its k-mesh, at points where the ground state's bands lie at or near their edges, and where its own levels pointed to a narrower gap. So a place that symmetry doesn't fix is usually taken from those bands, and is only rough.", "Coordinates of k are in the reciprocal axes of the conventional cell."], "structure": {"cell": {"a": 7.355, "b": 7.816, "c": 9.461, "alpha": 103.31, "beta": 95.4, "gamma": 112.1}, "sites": [["C", "2i", 0.1598, 0.3762, 0.2578], ["C", "2i", 0.1831, 0.8631, 0.469], ["C", "2i", 0.1993, 0.281, 0.025], ["C", "2i", 0.216, 0.1787, 0.892], ["C", "2i", 0.222, 0.4713, 0.0547], ["C", "2i", 0.2619, 0.2756, 0.7829], ["C", "2i", 0.2675, 0.5713, 0.9498], ["C", "2i", 0.2847, 0.1677, 0.6396], ["C", "2i", 0.2878, 0.4679, 0.8131], ["C", "2i", 0.3186, 0.8775, 0.1117], ["H", "2i", 0.0169, 0.337, 0.2942], ["H", "2i", 0.0698, 0.7185, 0.4526], ["H", "2i", 0.1526, 0.9203, 0.3793], ["H", "2i", 0.1941, 0.0297, 0.8702], ["H", "2i", 0.1767, 0.8449, 0.1487], ["H", "2i", 0.2873, 0.4208, 0.3478], ["H", "2i", 0.3318, 0.8629, 0.4756], ["H", "2i", 0.3775, 0.0232, 0.1019], ["H", "2i", 0.4266, 0.8628, 0.1896], ["O", "2i", 0.1521, 0.2157, 0.1438], ["O", "2i", 0.1679, 0.9778, 0.6065], ["O", "2i", 0.1881, 0.5317, 0.1925], ["O", "2i", 0.289, 0.754, 0.9654], ["O", "2i", 0.3947, 0.2356, 0.5604], ["Br", "2i", 0.3411, 0.6044, 0.6696]], "relaxed_in": "r²SCAN+rVV10", "starting_structure": "a measured one from the Crystallography Open Database"}, "values": {"band_gap_eV": 3.67, "gap_type": "indirect", "valence_top_at": "zone-boundary point k = (0.5, −0.5, 0)", "conduction_bottom_at": "zone-boundary point k = (0, 0.5, 0)", "least_direct_gap_eV": 3.78, "least_direct_gap_at": "near k = (0.17, −0.42, 0.01)", "band_gap_with_spin_orbit_eV": 3.67}, "ground_state": {"method": "r²SCAN+rVV10", "program": "dft", "energy_above_hull_meV_per_atom": 315, "band_gap_eV": 2.84, "magnetic_order": "none"}, "notes_on_the_results": {"notes": ["Spin–orbit coupling doesn't change the gap in r²SCAN on this structure, and so is taken not to change HSE06's.", "The remaining notes are on the crystal's structure and ground state.", "Its volume ends 9% smaller than in the measured structure from which it began. The calculation leaves out thermal and zero-point expansion."]}, "run_times": {"this_property": ["HSE06 single point with band energies (50 atoms, 3×3×3 k-mesh, bands at 8 k-points): 28 s on 32 vCPUs (AMD EPYC).", "r²SCAN single point, 2 runs (50 atoms): 6 s (3×3×3 k-mesh) and 18 s (100 k-points) on 16 vCPUs (AMD EPYC).", "r²SCAN single point with band energies, 3 runs (50 atoms, 3×3×3 k-mesh): from 12 s (bands at 59 k-points) to 23 s (bands at 45 k-points) on 16 vCPUs, summing to 54 s.", "r²SCAN+SOC single point with band energies (50 atoms, 3×3×3 k-mesh, with a search for the band edges over many further k-points): 26 s on 16 vCPUs (AMD EPYC).", "Together these used 43 vCPU-minutes.", "Of these, the runs added for a study of the band edges with spin–orbit coupling (methods run: r²SCAN, r²SCAN+SOC) used 28 vCPU-minutes.", "A calculation may also rest on runs that weren't added for it."]}}